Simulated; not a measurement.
{"formula": "BaAu2Ge", "space_group": "I-4m2", "property": "relaxed structure and formation energy", "method": {"name": "r²SCAN", "program": "dft", "known_error": "On alloys and other crystals with few anions or none in our tests, it missed measured formation enthalpies by 0.05 eV per atom and volumes by 1.5% on average. Its competing phases and elements may have used one too. Put on one zero, their energies agreed within 0.13 meV per atom in nine of ten, but about one magnetic run in fifty ended in another state."}, "notes": ["A learned potential took the relaxation's first steps, and DFT finished it. No distortion of lower symmetry was looked for, except any that an order of spins or orbitals brings, so the crystal may be unstable against one.", "The values with spin–orbit coupling rest on a further run, with no atom moved. All the others leave it out.", "The hull is built from a list of measured and predicted phases of these elements, in the same method. Most of those were relaxed by a learned potential and then loosely by DFT, which in a few left the potential's cell as it was.", "In our tests the cohesive energies of 22 transition metals missed by 0.4 eV per atom on average, and a compound carries its elements' errors in proportion.", "The states at the Fermi level are averaged over about 0.1 eV.", "The formation energy is relative to bcc Ba, fcc Au and diamond Ge.", "Our list of phases has no other structure of this formula, so none was compared."], "structure": {"cell": {"a": 4.699, "c": 9.714}, "sites": [["Ba", "2a", 0, 0, 0], ["Au", "4e", 0, 0, 0.352], ["Ge", "2c", 0, 0.5, 0.25]], "relaxed_in": "r²SCAN", "before_relaxation": {"source": "a guess, made by putting other elements into another crystal's structure, and relaxing or resizing it with learned potentials", "space_group": "I-4m2", "cell": {"a": 4.637, "c": 9.896}, "sites": [["Ba", "2a", 0, 0, 0], ["Au", "4e", 0, 0, 0.3555], ["Ge", "2c", 0, 0.5, 0.25]]}}, "values": {"formation_energy_eV_per_atom": -0.64, "energy_above_hull_meV_per_atom": 8, "cohesive_energy_eV_per_atom": 3.83, "band_gap_eV": 0.0, "states_at_fermi_level_per_eV_per_atom": 0.35, "unenhanced_sommerfeld_coefficient_mJ_per_K2_per_mol_of_atoms": 0.81, "density_g_per_cm3": 9.35, "volume_Å3_per_atom": 26.81, "magnetic_order": "none", "formation_energy_with_spin_orbit_eV_per_atom": -0.64, "band_gap_with_spin_orbit_eV": 0.0, "states_at_fermi_level_with_spin_orbit_per_eV_per_atom": 0.32, "dimensions_of_bonding": 3, "is_polar": false, "nearest_neighbours_Å": {"Au–Ge": 2.55, "Ba–Ge": 3.38}, "neighbours": {"Ba": "4 Ge at 3.38 Å and 10 Au (2 at 3.42 and 8 at 3.62 Å)", "Au": "2 Ge at 2.55 Å (134° apart), 1 Au at 2.88 Å and 5 Ba (1 at 3.42 and 4 at 3.62 Å)", "Ge": "4 Au at 2.55 Å and 4 Ba at 3.38 Å"}, "lowest_mixture_of_other_formulas": [{"formula": "BaAu3Ge", "space_group": "P4/nmm", "share_of_atoms": 0.625, "formation_energy_eV_per_atom": -0.582, "structure_is_by_analogy": true}, {"formula": "Ba2AuGe3", "space_group": "Fmmm", "share_of_atoms": 0.25, "formation_energy_eV_per_atom": -0.731, "structure_is_from": "OQMD"}, {"formula": "BaAu2", "space_group": "P6/mmm", "share_of_atoms": 0.125, "formation_energy_eV_per_atom": -0.816, "structure_is_from": "the Materials Project"}], "energy_above_that_mixture_meV_per_atom": 8}, "notes_on_the_results": {"notes": ["The relaxed crystal is itself among the listed phases, one built by analogy with a form of BaAu₂P.", "No lower state came from starting with parallel spins."]}, "run_times": {"relaxation_and_ground_state": ["The learned potential PET-MAD, first guess at the structure, which DFT may not use (4 atoms): 15 s on 4 vCPUs (AMD EPYC).", "r²SCAN single point, 4 runs (4 atoms): from 7 s (288 k-points, light settings) to 12 s (288 k-points, spin-polarised, light settings) on 4 vCPUs, summing to 40 s.", "r²SCAN relaxation (4 atoms, 400 k-points, 6 steps): 17 s on 4 vCPUs (AMD EPYC).", "r²SCAN relaxation (4 atoms, 2,025 k-points, 4 steps): 14 s on 16 vCPUs (AMD EPYC).", "r²SCAN single point with band energies (4 atoms, 400 k-points, bands at 199 k-points): 27 s on 4 vCPUs (AMD EPYC).", "r²SCAN single point with density of states (4 atoms, 12×12×12 k-mesh): 42 s on 4 vCPUs (Intel Xeon).", "r²SCAN+SOC single point with density of states (4 atoms, 12×12×12 k-mesh): 31 s on 16 vCPUs (AMD EPYC).", "Together these used 21 vCPU-minutes."]}}